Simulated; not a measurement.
{"formula": "Mg2SbN3", "space_group": "Cmc2_1", "property": "point defect", "of": {"defect": "interstitial H"}, "method": {"name": "r²SCAN supercell at one k-point, searched from several starting structures in PBEsol, corrected for its size, and set against HSE06's band edges", "program": "VASP 6.6.1, with our DFT code for the band edges and the permittivity, and pydefect 0.10.1 for the correction", "known_error": "Hydrogen's levels were 0.07 eV from measured ones on average in eight semiconductors; formation energies were 0.5 eV off for Schottky and Frenkel pairs, nearly all in halides, and a like calculation of neutral oxygen vacancies was 0.8 eV off."}, "notes": ["Charges from +1 to −1 were calculated, in a supercell of 72 atoms whose images lie 10.3 Å apart. There, at one mean-value k-point, away from Γ, VASP relaxed twelve defect structures with PBEsol, and then, with r²SCAN, the best at each charge that the defect held. A relaxation stops, often at its first step in the second functional, once it is predicted to gain under 4 meV more in the first or 8 meV in the second, and that gain is counted. One that runs out of steps may have up to 50 meV left. The size correction (after Kumagai and Oba) uses a static permittivity of 8.1 to 10.4 by axis.", "Only its likeliest places were calculated, so a lower one may have been missed. Only the nearest neighbours are listed, so longer bonds may be left out. HSE06 often makes so wide a gap too narrow, by a few tenths of an eV or, in the widest, by over 2 eV, so levels may lie further from one edge or both than is given, and one just inside the true gap may be missed. The edges' error also passes into the formation energies of charged states, and of those with a shallow or localised carrier.", "The remaining notes are on the crystal's structure and ground state.", "The gap in r²SCAN is typically 20 to 30% too narrow, by our tests."], "structure": {"cell": {"a": 10.257, "b": 5.897, "c": 5.357}, "sites": [["Mg", "8b", 0.1703, 0.1622, 0], ["Sb", "4a", 0, 0.3244, 0.4942], ["N", "4a", 0, 0.347, 0.8752], ["N", "8b", 0.1606, 0.1745, 0.3893]], "relaxed_in": "r²SCAN", "starting_structure": "a calculated one from the Materials Project"}, "values": {"host_band_gap_eV": 2.7, "stable_charges": [1, 0], "transition_levels": [{"charges": "+1/0", "above_valence_band_eV": 2.66, "below_conduction_band_eV": 0.04, "kind": "shallow donor"}], "formation_energy_with_fermi_level_at_valence_band_top_eV": {"+1": -0.93, "0": 1.73, "-1": 4.85}, "formation_energy_with_fermi_level_in_mid_gap_eV": 0.42, "growth_for_these_energies": {"favours_the_defect": "most", "chemical_potentials_from_elements_at_0_K_eV": {"H": -0.71}, "in_equilibrium_with": ["H₂ gas at 1000 K and 1 bar"]}}, "ground_state": {"method": "r²SCAN", "program": "our DFT code", "energy_above_hull_meV_per_atom": 0, "magnetic_order": "none"}, "notes_on_the_results": {"notes": ["Aligned by the mean electrostatic potential, HSE06's valence-band top lies 0.56 eV below r²SCAN's, and its conduction-band bottom 0.16 eV above r²SCAN's, whose gap is 1.99 eV with the supercell's settings. These values leave out spin–orbit coupling, which hardly changes the ground state's gap. Unless it is said below, a deep level stays put while those edges move, so its depth changes by that edge's shift.", "The level (+1/0) is shallow: no deeper state of its electron was found by a search that began in PBEsol, and a hydrogen-like model with a calculated band mass of 0.24 free-electron masses binds it by roughly 0.042 eV. No negative state was found to be stable in the gap (though the crossing (+1/−1) lies only 0.19 eV inside the conduction band).", "At a charge of +1, it has 1 N at 1.04 Å.", "At a charge of −1 it or the atoms near it can rearrange, but the best such structure that was found misses being stable by 0.42 eV where it comes nearest: it has 1 Sb at 1.80 Å and 2 Mg at 2.09 Å.", "H₂ is taken as no richer than at 1000 K and 1 bar, and all else is at 0 K. With the Fermi level less than 0.93 eV above the valence-band top its energy is below zero, so it would form until it had pushed the Fermi level back.", "The remaining notes are on the crystal's structure and ground state.", "An estimate puts this formula's other structure higher. It rests on a stored DFT result in our DFT code's r²SCAN+rVV10, shifted by a fit to the scale of our DFT code's r²SCAN. Only the shift depends on a structure that a learned potential relaxed."]}, "run_times": {"this_property": ["Our DFT code, r²SCAN single point (12 atoms, 72 k-points): 8 s on 4 vCPUs (AMD EPYC).", "Our DFT code, HSE06 single point with band energies (12 atoms, 64 k-points, bands at 2 k-points): 38 s on 16 vCPUs (AMD EPYC).", "Our DFT code, r²SCAN single point with band energies (12 atoms, 150 k-points, bands at 4 k-points): 11 s on 4 vCPUs (AMD EPYC).", "Our DFT code, r²SCAN DFPT Γ-point phonons, permittivity and Born charges with their ground state (12 atoms, 96 k-points, further k-points of its own for the field's response): 3.0 min on 4 vCPUs (Intel Xeon Platinum 8488C).", "pydefect, finite-size charge corrections, 15 runs: 2 to 3 s each on 4 vCPUs (AMD EPYC), summing to 33 s.", "Its runs, timed or not, include those on the perfect crystal, and any on an element, but not those behind its hull of competing phases."]}}